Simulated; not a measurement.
{"formula": "La4NbN5", "space_group": "I4", "property": "orbital make-up of the electronic states", "method": {"name": "r²SCAN, with Löwdin's projections of the states", "program": "our DFT code", "known_error": "In our tests on 61 crystals, our DFT code and VASP agreed within 0.05 eV on a centre and 1 point on a share nine times in ten, but another choice of orbitals often changes a share by 10 to 60% of itself, and typically moves a centre by 0.1 eV, or by 0.3 for an early metal's d and 0.7 for a metal's p."}, "notes": ["Our DFT code projects the states on free atoms' orbitals, made orthogonal by Löwdin's method, and our own script averages over energy, so counts and shares are approximate.", "A shell's centre is the mean energy of the middle 80% of its filled states, over all its element's atoms, and its marks are the means around their 10% and 90% points. Its count includes its share of the bonds, so a formally empty shell has one too.", "What a shell has below the lowest energy that is counted, as in the 2s bands of N, O and F, is left out, so its count can be short.", "Energies are from the Fermi level, and states are counted down to −12 eV. A shell may have gaps between its marks, so its centre is a mean and needn't be a level. Weight in a distant band can pull a mark far out, and the centre too.", "Densities of states are of both spins, and are converged to about 5%, except beside narrow peaks and in dips. Those at the Fermi level are averaged over about 0.1 eV, so beside a steep edge they take in its tail.", "The rest of the states lies in shells that aren't named, such as most elements' outer s, or in no orbital, as between the atoms. Most metals' empty p shells aren't projected on, so their neighbours' counts and shares take in part of that weight.", "The d shell of La is wide enough to take in part of the neighbours' states, so its weight in the filled states and at the Fermi level can be too high.", "The f shell of La is empty in the free atom, so its count is mixed in from other states, and its weight in the filled states and at the Fermi level depends much on the projection."], "structure": {"cell": {"a": 7.963, "c": 5.322}, "sites": [["La", "8c", 0.1089, 0.3046, 0], ["Nb", "2a", 0, 0, 0.4411], ["N", "2a", 0, 0, 0.0857], ["N", "8c", 0.0879, 0.258, 0.4948]], "relaxed_in": "r²SCAN", "starting_structure": "a calculated one from the Alexandria database"}, "values": {"filled_shells": {"La 5d": {"electrons_per_atom": 1.6, "centre_eV": -2.99, "lower_mark_eV": -4.8, "upper_mark_eV": -0.3}, "La 4f": {"electrons_per_atom": 0.2, "centre_eV": -2.72, "lower_mark_eV": -4.5, "upper_mark_eV": -0.6}, "Nb 4d": {"electrons_per_atom": 3.0, "centre_eV": -4.29, "lower_mark_eV": -5.0, "upper_mark_eV": -2.7}, "N 2p": {"electrons_per_atom": 3.9, "centre_eV": -3.47, "lower_mark_eV": -4.8, "upper_mark_eV": -2.2}}, "states_at_the_fermi_level_per_eV_per_atom": 0.33, "mean_states_per_eV_per_atom_in_ranges_from_the_fermi_level": {"−1.5 to 0 eV": 0.13, "−0.3 to 0 eV": 0.28, "0 to 0.3 eV": 0.36, "0 to 1.5 eV": 0.48}, "shares_at_the_fermi_level_percent": {"La 5d": 68, "N 2p": 10, "La 4f": 10, "Nb 4d": 9, "the rest": 4}, "states_at_the_fermi_level_per_eV_per_atom_of_its_element": {"La 5d": 0.56, "La 4f": 0.08, "Nb 4d": 0.28, "N 2p": 0.064}}, "ground_state": {"method": "r²SCAN", "program": "our DFT code", "energy_above_hull_meV_per_atom": 38, "magnetic_order": "none"}, "notes_on_the_results": {"notes": ["Within 1.5 eV of the Fermi level the density of states, per eV and atom and averaged over about 0.1 eV, is highest (0.82) at the upper end of that range. Unaveraged, it is under 0.002, as in a gap or a very light band, from about −1.73 to −1.03 eV."]}, "run_times": {"this_property": ["Our DFT code, r²SCAN single point with density of states (10 atoms, 8×8×8 k-mesh, 15×15×15 k-mesh for the density of states): 57 s on 16 vCPUs (AMD EPYC)."]}}